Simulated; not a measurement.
{"formula": "Ti3PdAu", "space_group": "I4mm", "property": "magnetic ground state among collinear orders", "method": {"name": "r²SCAN", "program": "dft", "known_error": "On metals with no moment on V to Ni or in an f shell in our tests, it told rightly whether a magnet has a net moment or is an antiferromagnet in 4 of 7, gave moments to 7 of 18 that have no magnetic order, and made weak magnets' moments several times too large."}, "notes": ["The moments are spins alone, and a site's is that within a sphere whose radius is about 0.4 of its atom's shortest bond.", "A label such as Ti3 counts that element's sites, in the structure's order.", "The values with spin–orbit coupling rest on a further run, with no atom moved and the spins started along c. All the others leave it out.", "r²SCAN can give a metal moments that are too large, or that the real one lacks, and can choose the wrong order."], "caution": "Some of these results are doubtful; see the notes after them.", "values": {"magnetic_order": "antiferromagnetic", "kind_of_order_is_decided_in_this_method": true, "net_moment_μB_per_formula_unit": 0.0, "site_moments_μB": {"Ti3": [1.22, -1.22], "Pd": [0.04, -0.04]}, "with_spin_orbit": {"sizes_of_spin_moments_μB": {"Ti": {"from": 0.01, "to": 1.22}}}, "without_it_on_the_same_k_points": {"sizes_of_spin_moments_μB": {"Ti": {"from": 0.01, "to": 1.22}}}, "list_of_orders": [{"order": "the ground state's order (spins opposed in all of the Ti3–Ti3 pairs at 3.33 Å)", "energy_meV_per_magnetic_atom": -145}, {"order": "parallel spins", "energy_meV_per_magnetic_atom": 0}, {"order": "spins opposed in half of the Ti3–Ti3 pairs at 3.33 Å", "energy_meV_per_magnetic_atom": 9.2}]}, "structure": {"cell": {"a": 3.309, "c": 15.204}, "sites": [["Ti", "2a", 0, 0, 0], ["Ti", "2a", 0, 0, 0.2153], ["Ti", "2a", 0, 0, 0.6045], ["Pd", "2a", 0, 0, 0.7973], ["Au", "2a", 0, 0, 0.4085]], "relaxed_in": "r²SCAN", "starting_structure": "a calculated one from the Open Quantum Materials Database"}, "ground_state": {"method": "r²SCAN", "program": "dft", "energy_above_hull_meV_per_atom": 72}, "notes_on_the_results": {"notes": ["By their coarse meshes of k-points, the list's energies can be several meV off.", "Spins are opposed in all of the Ti3–Ti3 pairs at 3.31 Å and in none at 4.68 Å. The spins form alternating (110) layers, 2.3 Å apart.", "This is the lowest state found from 11 collinear starts. The list's distances and energies, per magnetic atom, are from rougher runs with fewer k-points, on the structure relaxed from parallel spins. With the two compared states relaxed and with the full k-points, this state lies 155 meV per magnetic atom below parallel spins. The list leaves out further states, from +23 up. The atoms that count as magnetic here are 1/3 of the Ti."]}}